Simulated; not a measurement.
{"formula": "NdCuGa3", "space_group": "I4mm", "property": "Bader charges", "method": {"name": "r²SCAN, with Bader's analysis of the density", "program": "our DFT code", "known_error": "In our tests on ten compounds of lanthanides with 4f in the core, our DFT code's charge on the lanthanide was 0.03 to 0.08 e higher than VASP's, and no other element's differed by more."}, "notes": ["Sites are numbered by element in the order of the structure's list, and are given only where an element's atoms differ by 0.05 e or more.", "A Bader charge is not an oxidation state: in a salt it's usually smaller, and in an alloy it also counts how the atoms share the space.", "Our own script averages the atoms' charges, and gives any maximum of the density on a bond between two like atoms of a non-metal or metalloid to those atoms.", "Electrons between the atoms, as in an electride, count as an atom's unless the density has a maximum there.", "The remaining notes are on the crystal's structure and ground state.", "Nd is calculated as trivalent, with its 4f electrons held in the core, so their moment and levels are left out. Its PAW file is pslibrary's, regenerated with an added f projector that was set by agreement with VASP."], "caution": "The crystal's structure or ground state is in some doubt; see the notes after the results.", "values": {"mean_charges_e": {"Nd": 1.48, "Cu": -0.61, "Ga": -0.29}, "charges_of_unlike_sites_e": {"Ga1": -0.5, "Ga2": -0.19}, "mean_basin_volumes_Å3": {"Nd": 20.4, "Cu": 16.3, "Ga": 18.3}}, "structure": {"cell": {"a": 4.204, "c": 10.386}, "sites": [["Nd", "2a", 0, 0, 0], ["Cu", "2a", 0, 0, 0.3644], ["Ga", "2a", 0, 0, 0.5927], ["Ga", "4b", 0, 0.5, 0.2482]], "relaxed_in": "r²SCAN", "starting_structure": "a measured one from the Crystallography Open Database"}, "ground_state": {"method": "r²SCAN", "program": "our DFT code", "energy_above_hull_meV_per_atom": 0, "magnetic_order_without_4f_moments": "none"}, "notes_on_the_results": {"notes": ["The remaining notes are on the crystal's structure and ground state.", "Learned potentials relaxed some other structures of this formula and put them higher, and DFT didn't calculate them, so one may still be lower."]}, "run_times": {"this_property": ["Our DFT code, r²SCAN single point with Bader charges (5 atoms, 972 k-points): 26 s on 4 vCPUs (AMD EPYC)."]}}